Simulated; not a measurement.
{"what": "Modifying a surface, as before an etch: added H, on bare NbN(100)", "coverage": "4 H atoms in the cell, which is 5.2 per nm², or 1/2 for each (1×1) cell of the unreconstructed face", "series": "The coverage changes, through 1, 2, 4, 6, 8, 12 and 16 in the cell.", "method": "Plane-wave PAW DFT in our DFT code, with a smooth cutoff centred on 570 eV, a shifted 4×4 mesh, a dipole correction, and Gaussian smearing of 0.2 eV, extrapolated to zero. Slabs and gases were relaxed in r²SCAN+rVV10. RPBE and rev-vdW-DF2 are single points on the r²SCAN+rVV10 structures and lattice, and of those only rev-vdW-DF2 has dispersion. The cell keeps the untreated lattice, so a modified layer can be strained. Energies have no zero-point, thermal or spin–orbit terms, and none is a barrier. Each slab's energy had a search for lower electronic states, spin-polarised ones included. Each gas is the lowest of a few shapes, in each functional's own lowest spin, which needn't be the measured ground state.", "starting_surface": "Nb₃₂N₃₂, over 77.5 Å². The slab was cut from the bulk crystal, with 4 atomic layers. The lowest 2 are held at the bulk's places.", "search": "Basin hopping with short anneals, on the learned potentials PET-MAD-XS and PET-MAD-S (1.6), which have no spin, tried 6,956 structures, with the added atoms on the surface, in its bonds and beneath it. From the lowest, 200 more were tried on another learned potential. The lowest structures on like materials and with other added elements were also tried here, first on a learned potential. The surface's own atoms could move, but none was added or lost. A structure didn't count if a molecule had come off (but for a hydride that hydrogen bonds hold), if two like added atoms had bonded, if one lay among the held atoms, or if it stood over 6 Å above the starting top. DFT calculated 20 of them and relaxed 9, with PET-MAD-S choosing the optimiser's steps. DFT ranked them without spin, apart from the few that had a search for lower states. The lowest in this cell needn't be the real surface's form, nor one that it can reach.", "known_errors": "This surface's values haven't been checked against measurements. On elemental metals, r²SCAN+rVV10 overbound 14 measured adatoms by a mean 12% of their bonds (0.41 eV), and RPBE erred by 5%. Against nine measured enthalpies of reactions among main-group gases, the bare electronic energies were off by a mean 2% (0.16 eV) in r²SCAN+rVV10, 8% in RPBE, 5% in rev-vdW-DF2 and 2% in HSE06. Against four of tungsten's fluorides, which also lack spin–orbit coupling, r²SCAN+rVV10 overbound by a mean 7% (0.9 eV). Removal energies haven't been checked against measurements, and aren't etch rates. They can jump by several eV between coverages, with how well the hole heals. Of about 1,600 whose remaining atoms another calculation also reached, a fifth were over 10% lower with the rest in its lowest known form. RPBE's removal energies can be far below the others'. In one test each on Si, TiN and HfO₂, relaxing the slabs in RPBE at its own volume raised them by 1, 5 and 19% (up to 0.65 eV), which closed under a fifth of that difference. A second search, twice as hard and from another seed, ended over 0.05 eV a cell above or below the first in 3 of 78 plain overlayers, and in 33 of 76 rebuilt layers. Those 33 differed by a median 3% of the mean reaction energy (0.04 eV), and four by over 10%. On the same structures and one k-point, VASP differed from our DFT code by a mean 0.7% in both 173 reaction energies (0.01 eV) and 100 removal energies (0.03 eV). Lower structures can still have been missed. A rebuilt layer's shift of levels depends on the structure that its search ended in, which all the methods share. In 76 such layers a second search moved it by a mean 22% (0.24 eV) in r²SCAN+rVV10, and by up to 2 eV, with a change of sign. It moved 78 plain overlayers' shifts by a mean 4%, and seven of those by 0.05 to 0.5 eV.", "lowest_structure_in_r²SCAN+rVV10": "Back bonds broken in the cell: 3. Added atoms that lie beneath a neighbour, other than H on N, O or a halogen: 0.", "reaction_energies_eV (negative is downhill)": [{"reaction": "1/2 H₂(g) → H(surface)", "mean_from_the_starting_surface": {"r²SCAN+rVV10": -0.06, "RPBE": 0.08, "rev-vdW-DF2": 0.0}, "methods_on_its_sign": "they disagree", "mean_from_2_to_4_in_the_cell": {"r²SCAN+rVV10": -0.08, "RPBE": -0.01, "rev-vdW-DF2": -0.06}}, {"reaction": "H(g) → H(surface)", "mean_from_the_starting_surface": {"r²SCAN+rVV10": -2.4, "RPBE": -2.21, "rev-vdW-DF2": -2.43}, "methods_on_its_sign": "they agree"}], "taking_off_an_atom": {"about": "The energy to take one atom of the surface into the gas, alone or with ligands from within 5 Å. PET-MAD-S ranked up to 12 unlike atoms that have enough within that reach, mostly with only their own and the nearest others, and DFT relaxed what the easiest of those left behind. That had no further search, so each value is an upper bound on its reaction's energy in this cell. A lone atom was taken from a modified site. Bonds and moves are net changes, since a like atom can drop into the hole. Only these products were tried.", "from_this_surface": [{"leaves_as": "NbH(g)", "its_unpaired_electrons_in_r²SCAN+rVV10": 4, "energy_eV": {"r²SCAN+rVV10": 7.93, "RPBE": 6.97, "rev-vdW-DF2": 8.46}, "methods_on_the_sign": "they agree", "bonds_cut": {"Nb–N": 4, "Nb–H": 1}, "net_bonds_gained_by_the_rest": {"Nb–H": 1}, "its_ligands": "It had 1 of its 1 ligand already.", "atoms_tried": 8, "largest_move_of_the_rest_Å": 0.26}, {"leaves_as": "NH₃(g)", "its_unpaired_electrons_in_r²SCAN+rVV10": 0, "energy_eV": {"r²SCAN+rVV10": 1.63, "RPBE": 0.69, "rev-vdW-DF2": 1.45}, "methods_on_the_sign": "they agree", "bonds_cut": {"Nb–N": 2, "Nb–H": 1}, "net_bonds_gained_by_the_rest": {"Nb–H": -1}, "its_ligands": "It had 2 of its 3 ligands, and took 1 from other atoms.", "atoms_tried": 7, "largest_move_of_the_rest_Å": 1.32}], "from_the_starting_surface": [{"leaves_as": "Nb(g)", "its_unpaired_electrons_in_r²SCAN+rVV10": 5, "energy_eV": {"r²SCAN+rVV10": 8.64, "RPBE": 7.92, "rev-vdW-DF2": 9.38}, "methods_on_the_sign": "they agree", "bonds_cut": {"Nb–N": 5}, "atoms_tried": 1, "largest_move_of_the_rest_Å": 0.2}]}, "the_modified_layer": {"about": "All in r²SCAN+rVV10, as means over each group. For the surface's own atoms, two numbers are the values before and after the modification. Bonds are judged by distance. A back bond joins two of the starting surface's atoms, other than H and terminal groups, and counts as broken once it's 25% longer or another atom has gone into it. ICOHP (more negative for a stronger covalent bond, and not a bond energy) and the bond order ICOBI come from our DFT code's own, still provisional projection, and compare only between bonds of the same elements. Bader's charges are left out where their basins are in doubt. Löwdin's depend on the projection, and show only trends.", "added_atoms": [{"atoms": "2 H, bonded to 1 N", "height_over_those_Å": 0.58, "Bader_charge_e": 0.37, "Löwdin_charge_e": 0.31, "H–N": {"length_Å": 1.019, "ICOHP_eV": -9.01, "ICOBI": 0.86}}, {"atoms": "1 H, bonded to 3 Nb", "height_over_those_Å": 0.54, "Bader_charge_e": -0.63, "Löwdin_charge_e": -0.21, "H–Nb": {"length_Å": 2.038, "range_Å": [1.95, 2.1], "ICOHP_eV": -1.69, "ICOBI": 0.23}}, {"atoms": "1 H, bonded to 1 Nb", "height_over_those_Å": 1.81, "Bader_charge_e": -0.52, "Löwdin_charge_e": -0.33, "H–Nb": {"length_Å": 1.847, "ICOHP_eV": -3.53, "ICOBI": 0.66}}], "lowest_and_highest_added_atom_over_the_starting_top_Å": [-0.42, 2.07], "mean_distance_to_the_nearest_like_added_atom_Å": {"H": 1.88}, "the_surface's_atoms": [{"atoms": "1 N, bonded to 2 H of the added atoms", "rise_Å": 1.31, "Bader_charge_e": [-1.72, -1.33], "change_of_Löwdin_charge_e": 0.01, "back_bonds_an_atom": {"before": 5.0, "kept": 2.0, "broken": 3.0}, "kept_back_bonds": {"to": "Nb", "length_Å": [2.21, 2.247], "ICOHP_eV": [-3.66, -3.45], "ICOBI": [0.555, 0.52]}}, {"atoms": "2 Nb, bonded to 1 H of the added atoms", "rise_Å": -0.03, "Bader_charge_e": [1.71, 1.56], "change_of_Löwdin_charge_e": -0.1, "back_bonds_an_atom": {"before": 5.5, "kept": 4.5, "broken": 1.0}, "kept_back_bonds": {"to": "N", "length_Å": [2.205, 2.197], "ICOHP_eV": [-3.4, -3.46], "ICOBI": [0.476, 0.481]}}, {"atoms": "1 Nb, bonded to 2 H of the added atoms", "rise_Å": 0.09, "Bader_charge_e": [1.81, 1.77], "change_of_Löwdin_charge_e": -0.13, "back_bonds_an_atom": {"before": 5.0, "kept": 4.0, "broken": 1.0}, "kept_back_bonds": {"to": "N", "length_Å": [2.179, 2.198], "ICOHP_eV": [-3.83, -3.56], "ICOBI": [0.585, 0.526]}}], "broken_back_bonds_in_the_cell": 3}, "levels_eV": {"work_function_before_and_after": {"r²SCAN+rVV10": [3.18, 3.44], "RPBE": [3.0, 3.28], "rev-vdW-DF2": [3.56, 3.75]}, "its_change": {"r²SCAN+rVV10": 0.26, "RPBE": 0.28, "rev-vdW-DF2": 0.19}}, "other_structures": {"others_that_r²SCAN+rVV10_relaxed_to_within_0.01_to_0.2_eV_a_cell": 6, "some_with_other_sites_or_bonds (which needn't be the next lowest)": [{"r²SCAN+rVV10_energy_above_this_one_eV_a_cell": 0.29, "added_atoms": "4 H bonded to 1 Nb. Broken bonds of the surface's own: 0."}]}, "structure": {"about": "Relaxed in r²SCAN+rVV10, in Cartesian Å, and without its 32 deepest atoms.", "cell": [[8.805, 0.0, 0.0], [0.0, 8.805, 0.0], [0.0, 0.0, 26.0]], "added": ["H 1.26 7.82 10.83", "H 0.03 6.78 10.47", "H 6.83 6.51 10.35", "H 8.53 6.29 8.34"], "others": ["N 0.78 7.34 10.07", "N 0.01 2.12 8.82", "N 4.33 6.61 8.80", "N 2.17 4.44 8.78", "N 4.41 2.20 8.75", "N 6.63 8.79 8.74", "N 2.31 0.10 8.70", "N 6.60 4.35 8.67", "Nb 2.26 6.62 8.54", "Nb 0.12 0.05 8.54", "Nb 6.46 6.62 8.54", "Nb 6.59 2.14 8.46", "Nb 4.42 4.38 8.46", "Nb 2.21 2.28 8.46", "Nb 4.44 0.00 8.45", "Nb 8.78 4.24 8.40", "Nb 2.08 8.72 6.49", "Nb 6.50 8.67 6.48", "Nb 2.07 4.36 6.48", "Nb 0.10 2.30 6.47", "Nb 4.52 2.35 6.46", "Nb 4.49 6.74 6.46", "Nb 0.06 6.70 6.46", "Nb 6.45 4.30 6.45", "N 2.28 6.54 6.44", "N 8.69 0.10 6.44", "N 6.71 2.09 6.41", "N 4.26 4.55 6.40", "N 2.31 2.14 6.40", "N 4.29 0.15 6.40", "N 6.68 6.49 6.37", "N 8.66 4.49 6.36"]}, "run_times": ["r²SCAN+rVV10 relaxation of the starting surface in our DFT code, with other functionals' single points (64 atoms): 2,398 s on 16 vCPUs (Intel Xeon).", "r²SCAN+rVV10 relaxations of a gas in our DFT code, with other functionals' single points, 5 runs (1 to 4 atoms): 29 to 1,953 s each on 8 vCPUs (AMD EPYC, AMD EPYC 9755).", "relaxations with the treatment undone, on the learned potential PET-MAD-S (1.6): 39 s on 32 vCPUs (AMD EPYC 9755).", "r²SCAN+rVV10 relaxations of the surfaces that products leave behind, in our DFT code, with other functionals' single points, 2 runs (63 to 64 atoms): 1,122 to 2,369 s each on 32 vCPUs (AMD EPYC 9755, Intel Xeon 6975P-C).", "basin hopping on the learned potentials PET-MAD-XS and PET-MAD-S (1.6), 2 runs (68 atoms): 622 to 791 s each on 16 vCPUs (AMD EPYC).", "random changes to structures, with no calculation: 6 s on 4 vCPUs (AMD EPYC).", "relaxations with a learned potential, and not DFT, 3 runs (68 atoms): 1 to 16 s each on one shared H100.", "r²SCAN+rVV10 relaxations of a coverage's candidates in our DFT code, with other functionals' single points (68 atoms): 4,599 s on 32 vCPUs (AMD EPYC 9755).", "a look for atoms to remove, on the learned potential PET-MAD-S (1.6): 26 s on 32 vCPUs (AMD EPYC 9755)."]}